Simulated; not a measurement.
{"formula": "C18H12F2O6", "space_group": "P2_1/c", "property": "electric field gradients and quadrupole couplings", "method": {"name": "r²SCAN+rVV10", "program": "dft", "known_error": "In our tests on 74 crystals, 83 quadrupole couplings of various elements lay typically 10% from the measured ones, and within 25% four times in five, though small ones can be far off."}, "notes": ["The gradients are for atoms at rest. Vzz is the tensor's principal value of largest size. A coupling is the size of eQVzz/h, for the isotope's tabulated quadrupole moment Q (Stone, IAEA, INDC(NDS)-0833, 2021). A site's number counts its element's sites in the structure's order.", "Our tests had no ²H. Where water or a CH₃, NH₃ or NH₄ group turns, a measured coupling is an average, and can be far smaller.", "The remaining notes are on the crystal's structure and ground state.", "In a crystal of molecules, the gap in r²SCAN+rVV10 was typically 35 to 45% narrower than by G₀W₀ in our tests."], "caution": "Some of these results are doubtful; see the notes after them.", "values": {"sites": {"C1": {"Vzz_1e21_V_per_m2": -2.07, "asymmetry": 0.5}, "C2": {"Vzz_1e21_V_per_m2": 4.82, "asymmetry": 0.5}, "C3": {"Vzz_1e21_V_per_m2": -1.99, "asymmetry": 0.95}, "C4": {"Vzz_1e21_V_per_m2": 2.68, "asymmetry": 0.15}, "C5": {"Vzz_1e21_V_per_m2": 3.73, "asymmetry": 0.93}, "C6": {"Vzz_1e21_V_per_m2": 2.32, "asymmetry": 0.12}, "C7": {"Vzz_1e21_V_per_m2": 2.54, "asymmetry": 0.1}, "C8": {"Vzz_1e21_V_per_m2": -4.38, "asymmetry": 0.89}, "C9": {"Vzz_1e21_V_per_m2": 2.27, "asymmetry": 0.12}, "H1": {"Vzz_1e21_V_per_m2": 2.64, "asymmetry": 0.09, "isotope": "2H", "quadrupole_coupling_size_MHz": 0.182, "highest_NQR_line_MHz": 0.141}, "H2": {"Vzz_1e21_V_per_m2": 2.67, "asymmetry": 0.07, "isotope": "2H", "quadrupole_coupling_size_MHz": 0.184, "highest_NQR_line_MHz": 0.142}, "H3": {"Vzz_1e21_V_per_m2": 2.84, "asymmetry": 0.07, "isotope": "2H", "quadrupole_coupling_size_MHz": 0.196, "highest_NQR_line_MHz": 0.151}, "H4": {"Vzz_1e21_V_per_m2": 2.88, "asymmetry": 0.06, "isotope": "2H", "quadrupole_coupling_size_MHz": 0.199, "highest_NQR_line_MHz": 0.152}, "H5": {"Vzz_1e21_V_per_m2": 2.87, "asymmetry": 0.05, "isotope": "2H", "quadrupole_coupling_size_MHz": 0.198, "highest_NQR_line_MHz": 0.151}, "H6": {"Vzz_1e21_V_per_m2": 2.9, "asymmetry": 0.06, "isotope": "2H", "quadrupole_coupling_size_MHz": 0.201, "highest_NQR_line_MHz": 0.154}, "O1": {"Vzz_1e21_V_per_m2": -13.5, "asymmetry": 0.3, "Vzz_axis": "at 89° to its shortest bond (to C)", "isotope": "17O", "quadrupole_coupling_size_MHz": 8.33, "highest_NQR_line_MHz": 2.46}, "O2": {"Vzz_1e21_V_per_m2": 16.4, "asymmetry": 0.63, "Vzz_axis": "at 34° to its shortest bond (to C)", "isotope": "17O", "quadrupole_coupling_size_MHz": 10.1, "highest_NQR_line_MHz": 2.85}, "O3": {"Vzz_1e21_V_per_m2": 16.7, "asymmetry": 0.58, "Vzz_axis": "at 31° to its shortest bond (to C)", "isotope": "17O", "quadrupole_coupling_size_MHz": 10.3, "highest_NQR_line_MHz": 2.93}, "F": {"Vzz_1e21_V_per_m2": 27.5, "asymmetry": 0.16}}}, "structure": {"cell": {"a": 14.035, "b": 3.866, "c": 13.812, "beta": 99.56}, "sites": [["C", "4e", 0.017, 0.0663, 0.4673], ["C", "4e", 0.0525, 0.2301, 0.3862], ["C", "4e", 0.1676, 0.1422, 0.2852], ["C", "4e", 0.246, 0.5892, 0.6067], ["C", "4e", 0.2918, 0.0397, 0.196], ["C", "4e", 0.2892, 0.5403, 0.5243], ["C", "4e", 0.3796, 0.2102, 0.2064], ["C", "4e", 0.3764, 0.1335, 0.035], ["C", "4e", 0.4235, 0.2434, 0.6242], ["H", "4e", -0.002, 0.2195, 0.3201], ["H", "4e", 0.0724, 0.0013, 0.9029], ["H", "4e", 0.1789, 0.7315, 0.6021], ["H", "4e", 0.2571, 0.6418, 0.4534], ["H", "4e", 0.4123, 0.1899, 0.7774], ["H", "4e", 0.4917, 0.1099, 0.6282], ["O", "4e", 0.1255, 0.1612, 0.7252], ["O", "4e", 0.1384, 0.0458, 0.3685], ["O", "4e", 0.2517, 0.5165, 0.7815], ["F", "4e", 0.4173, 0.1858, 0.9542]], "relaxed_in": "r²SCAN+rVV10", "starting_structure": "a measured one from the Crystallography Open Database"}, "ground_state": {"method": "r²SCAN+rVV10", "program": "dft", "energy_above_hull_meV_per_atom": 331, "magnetic_order": "none"}, "notes_on_the_results": {"notes": ["By Löwdin's projections, O1's p orbital along the axis of Vzz holds 1.79 electrons, and the two across it 1.50 each on average; O2's p orbital along the axis of Vzz holds 1.26 electrons, and the two across it 1.71 each on average; O3's p orbital along the axis of Vzz holds 1.27 electrons, and the two across it 1.71 each on average. These counts move charge from anions to cations, so they compare only between sites with like neighbours, and to about 0.03 electron. In our tests such counts followed large changes of a gradient, but not always those of about 10%.", "Where the asymmetry is near 1, Vzz's sign and axis say little.", "The remaining notes are on the crystal's structure and ground state.", "Its volume ends 6% smaller than in the measured structure from which it began. The calculation leaves out thermal and zero-point expansion."]}, "run_times": {"this_property": ["r²SCAN+rVV10 single point with electric field gradients (76 atoms, 60 k-points): 42 s on 16 vCPUs (Intel Xeon).", "r²SCAN+rVV10 single point (76 atoms, 60 k-points): 53 s on 16 vCPUs (Intel Xeon).", "Together these used 25 vCPU-minutes."]}}